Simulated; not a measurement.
{"formula": "Ti3Ta3Ge4", "space_group": "Amm2", "property": "plasma frequency and Fermi velocity", "method": {"name": "r²SCAN", "program": "The DFT code and BoltzTraP2 26.3.1", "known_error": "In our tests on 28 metals, its plasma frequencies missed the measured ones by 13% in the median and were mostly too high, most of all in the magnets Fe and FeSn, at 1.7 and 2.6 times the measured."}, "notes": ["BoltzTraP2 interpolated the bands from 545 irreducible k-points. The sums over the Fermi surface are at 300 K, without spin–orbit coupling. The plasma frequency is Drude's, unscreened. All electrons are taken to have one mean free path λ, which isn't calculated. Correlations that make electrons heavier are left out."], "values": {"plasma_frequency_eV": 2.89, "rms_fermi_velocity_1e5_m_per_s": 3.93, "resistivity_times_mean_free_path_1e-16_ohm_m2": 25.0, "lowest_plasma_frequency_eV": 2.71, "highest_plasma_frequency_eV": 3.1, "resistivity_times_mean_free_path_along_best_axis_1e-16_ohm_m2": 20.6, "resistivity_times_mean_free_path_along_worst_axis_1e-16_ohm_m2": 29.0}, "structure": {"cell": {"a": 3.498, "b": 9.564, "c": 9.636}, "sites": [["Ti", "2a", 0, 0, 0], ["Ti", "4d", 0, 0.1698, 0.3303], ["Ta", "2a", 0, 0, 0.6594], ["Ta", "4e", 0.5, 0.2484, 0.5818], ["Ge", "2b", 0.5, 0, 0.1973], ["Ge", "2b", 0.5, 0, 0.4569], ["Ge", "4e", 0.5, 0.1328, 0.8342]], "relaxed_in": "r²SCAN", "starting_structure": "a calculated one from the Alexandria database"}, "ground_state": {"method": "r²SCAN", "program": "dft", "energy_above_hull_meV_per_atom": 0, "magnetic_order": "none"}, "notes_on_the_results": {"notes": ["The plasma frequency is 3.10 eV along a, 2.86 along b and 2.71 along c, with a root mean square of 2.89. On their own k-mesh, these sums have 0.33 states per eV and atom at the Fermi level.", "The resistivity times λ is 20.6 × 10⁻¹⁶ Ω m² along a, 26.9 along b and 29.0 along c, with a harmonic mean of 25.0."]}, "run_times": {"this_property": ["r²SCAN single point with band energies (10 atoms, 256 k-points, bands at 84 k-points): 25 s on 4 vCPUs (AMD EPYC).", "r²SCAN single point with band energies, 4 runs (10 atoms, 256 k-points): from 18 s (bands at 217 k-points) to 27 s (bands at 545 k-points) on 16 vCPUs (AMD EPYC), summing to 90 s.", "BoltzTraP2, band interpolation and Boltzmann transport, 3 runs (10 atoms): from 3 s (9 bands, 217 irreducible k-points) to 9 s (9 bands, 545 irreducible k-points) on 4 vCPUs (Intel Xeon), summing to 16 s.", "Together these used 27 vCPU-minutes."]}}